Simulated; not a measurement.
{"material": "amorphous SiO₂/largely crystalline HfO₂ with an oxide layer of 50% Ca and 50% Zr", "family": "dipole layers between amorphous silica and largely crystalline hafnia", "design": {"dopant": "Zr", "codopant": "Ca", "share": 50}, "added_cations_1e14_per_cm2": {"Ca": 3.63, "Zr": 3.63}, "method": "Learned potentials made this structure. NEP89 quenched the two films, and PET-MAD relaxed them, and then, with every mass set to 25 u, melted the middle of the stack at 5000 K, held it at 3200 K for 4.5 ps, cooled it to 1400 K in 9 ps and then to 100 K, and relaxed it. r²SCAN at 500 eV (PAW, Γ point, dipole correction) then relaxed it for up to 12 steps, towards 0.12 eV/Å. Atoms tagged 0 stayed where the potentials put them, and those tagged 2 moved as one body. The undoped stacks' and crystalline oxides' values were calculated beforehand in the DFT code, with the same PAW files. A threshold shift is the vacuum step of a blank, which is the same stack with a layer of HfO₂, less this stack's.", "check_against_measurements": "This method missed its check: for six elements, differences between mean shifts were 0.32 V off, where 0.25 was allowed and predicting no change gives 0.44. That supports a large change's direction, and not its size. The other quantities are unchecked. No measured shift was compared for Ca. No measured shift was compared for Zr.", "limits": "There is no silicon channel, gate metal or fixed charge, and the layer was put at the interface by hand. The potentials have no explicit long-range electrostatics. PET-MAD's energies favour large dipoles more than r²SCAN's do, so it probably exaggerates differences between layers. The slab's free faces can set its gap. The melt's height is fixed by an assumed volume for each oxide, which the added thickness mostly repeats.", "note": "This is one small glass. Its step scatters from glass to glass by 0.6 to 1.2 V, depending on the layer, so only the mean of many is a prediction. A state's shares are as the DFT code divides it among the atoms, and another division would give other shares.", "zero_of_the_shifts": "The blank only adds HfO₂ to HfO₂, which should shift nothing, yet its vacuum step lies 0.26 ± 0.05 V from that of the stack with no layer, for an unknown cause. So the zero of these shifts is unsure by about that much, and those from the blank were mostly more negative than the measured ones.", "threshold_shift_of_all_cells_V": {"mean": -0.482, "standard_error": 0.075, "cells": 127, "mean_from_the_stack_with_no_layer": -0.213}, "r2SCAN": {"vacuum_step_hafnia_less_silica_eV": -2.916, "slab_gap_eV": 2.439, "highest_filled_state_shares": {"O": 0.95, "Si": 0.04, "Hf": 0.0, "Zr": 0.0, "Ca": 0.01}, "lowest_empty_state_shares": {"O": 0.4, "Si": 0.0, "Hf": 0.59, "Zr": 0.0, "Ca": 0.0}, "threshold_shift_V": 1.239, "largest_force_left_eV_per_angstrom": 0.118, "dopants": {"Ca": {"effective_coordination_number": 5.02, "oxygen_bond_angstrom": 2.348, "share_of_its_oxygens_on_Si": 0.5, "share_of_its_oxygens_on_Hf": 0.6}, "Zr": {"effective_coordination_number": 5.37, "oxygen_bond_angstrom": 2.091, "share_of_its_oxygens_on_Si": 0.25, "share_of_its_oxygens_on_Hf": 0.7}}, "Si_O_Si_bridges": 43, "oxygens_on_one_Si": 10, "O_O_bonds": 0}, "structure_from_the_learned_potentials": {"cell_angstrom": [10.5, 10.5, 29.0], "elements": "O O O O Si O O Si Si Si O O Si O O O O Si Si O O O O O Si Si O Si O O O O O Si Si Si O Si Si Si Si O O O O O O Si O O O O O O O O O O Si Si Si O O Si O O Si O O O Si O O O Hf O O Hf O O O Hf O O Hf O Hf Hf O O O O Hf Hf Hf O O O Hf Hf O O O O O O O Hf Hf Hf Hf O O Hf Hf O O O O Hf O O Hf Hf O Hf O Hf O O O Hf O O O O O O Hf O O O O O O Zr Zr Ca O O Ca O Zr O O O O O Zr Ca O Ca O O", "tags": "01001011111001110110111010011010100000000111001001101010000100000110111021211212122221222112111221122222221111111222111112112112121212122222121111111111111111111111", "positions_angstrom": [[6.782, 2.084, 7.538], [9.456, 9.043, 10.589], [2.41, 1.189, 8.335], [6.141, 0.869, 5.298], [3.029, 9.237, 15.912], [6.708, 7.78, 6.567], [5.38, 7.439, 12.233], [8.027, 4.803, 11.788], [10.108, 5.119, 9.844], [6.585, 8.604, 11.904], [2.509, 3.228, 12.296], [4.824, 8.987, 5.419], [7.979, 6.825, 6.985], [7.779, 6.246, 15.464], [4.637, 6.195, 9.903], [0.893, 4.573, 10.7], [10.348, 5.186, 8.22], [2.459, 0.343, 9.737], [8.713, 7.869, 9.87], [9.706, 1.882, 7.941], [1.408, 0.866, 10.804], [7.503, 8.557, 13.208], [9.707, 6.617, 10.315], [5.014, 4.557, 7.735], [5.24, 0.86, 11.103], [10.426, 5.354, 6.605], [1.465, 5.712, 6.153], [0.975, 3.778, 12.147], [2.182, 9.303, 9.332], [2.702, 5.34, 8.43], [8.888, 4.231, 10.524], [10.083, 3.88, 6.048], [8.718, 6.031, 12.619], [9.359, 0.531, 8.775], [7.016, 2.098, 5.925], [4.957, 0.007, 6.026], [5.346, 5.989, 5.477], [6.513, 0.741, 8.395], [1.21, 9.049, 8.058], [5.143, 7.518, 6.086], [9.977, 2.309, 6.394], [7.169, 7.986, 10.512], [10.317, 10.464, 12.771], [0.522, 4.7, 13.391], [9.336, 6.486, 6.109], [7.905, 10.429, 8.414], [4.972, 2.201, 12.024], [2.366, 6.455, 7.304], [0.948, 1.643, 6.059], [5.893, 10.085, 11.856], [6.189, 1.257, 9.874], [7.331, 5.355, 7.174], [2.352, 0.239, 16.161], [8.602, 1.874, 5.585], [3.996, 3.64, 10.065], [1.222, 7.476, 7.849], [6.362, 3.542, 5.525], [3.753, 7.246, 6.95], [2.174, 0.802, 6.739], [5.285, 6.043, 11.374], [5.979, 4.816, 6.455], [10.334, 9.829, 8.334], [5.356, 10.391, 7.624], [4.13, 4.898, 9.052], [1.809, 9.721, 6.711], [0.012, 2.474, 12.24], [3.979, 3.49, 11.705], [3.577, 0.885, 5.919], [9.404, 1.078, 10.305], [4.437, 4.964, 12.252], [10.463, 0.992, 11.535], [8.545, 7.534, 8.304], [7.776, 5.477, 21.875], [7.545, 0.997, 17.939], [2.524, 6.596, 22.172], [4.841, 3.659, 14.575], [2.742, 5.523, 15.744], [9.526, 1.345, 22.173], [8.425, 3.888, 18.43], [7.774, 8.004, 21.683], [6.002, 3.862, 19.427], [4.274, 4.013, 23.272], [4.266, 2.756, 21.689], [6.024, 7.969, 23.635], [2.524, 1.348, 22.173], [6.679, 5.307, 11.095], [6.026, 6.595, 22.167], [4.273, 9.262, 23.27], [2.527, 5.162, 23.702], [8.74, 3.411, 15.409], [0.01, 5.196, 16.242], [0.771, 8.003, 21.686], [7.495, 8.04, 19.597], [0.821, 8.314, 19.413], [4.133, 3.103, 19.631], [6.027, 5.161, 23.695], [0.772, 2.754, 21.691], [6.19, 6.521, 19.954], [4.314, 10.256, 19.701], [6.025, 1.345, 22.172], [9.525, 2.718, 23.643], [2.522, 7.97, 23.641], [6.024, 10.409, 23.698], [2.525, 10.411, 23.699], [4.274, 0.23, 21.88], [7.774, 2.753, 21.688], [5.785, 1.383, 20.1], [1.397, 6.928, 15.963], [6.74, 5.218, 18.098], [0.91, 4.97, 19.836], [8.861, 7.725, 16.437], [3.468, 2.999, 17.641], [2.801, 9.057, 19.696], [0.774, 9.258, 23.27], [7.775, 9.258, 23.268], [9.525, 10.408, 23.7], [10.138, 7.266, 14.833], [0.932, 10.342, 18.654], [9.892, 6.45, 20.088], [9.5, 0.222, 18.114], [8.003, 6.824, 18.093], [7.775, 0.228, 21.881], [7.545, 2.338, 19.487], [4.201, 4.339, 16.284], [9.524, 7.966, 23.638], [9.873, 3.554, 17.079], [2.902, 1.415, 19.878], [7.776, 4.011, 23.268], [4.306, 0.421, 17.837], [9.524, 5.16, 23.697], [6.476, 1.147, 15.22], [0.775, 4.01, 23.275], [6.302, 3.825, 16.65], [6.023, 2.721, 23.64], [4.995, 5.885, 17.376], [0.775, 0.227, 21.88], [0.777, 5.475, 21.882], [2.523, 2.72, 23.645], [9.526, 6.594, 22.168], [4.266, 8.005, 21.686], [9.28, 1.449, 19.924], [4.274, 5.479, 21.88], [9.516, 9.685, 16.405], [0.272, 7.521, 17.59], [7.072, 8.772, 16.435], [6.022, 10.43, 16.669], [2.059, 1.34, 17.839], [0.397, 0.141, 14.873], [4.594, 9.344, 15.512], [0.842, 3.546, 18.481], [4.071, 7.216, 18.935], [3.864, 0.379, 10.472], [9.306, 5.204, 14.389], [2.843, 8.107, 17.087], [7.728, 3.824, 13.079], [1.971, 8.605, 14.824], [2.786, 4.352, 20.136], [2.024, 6.649, 19.785], [6.719, 3.033, 14.771], [6.068, 7.617, 14.681], [5.884, 9.101, 19.132], [9.734, 8.227, 12.593], [9.246, 9.076, 19.293], [0.134, 1.644, 16.902]]}, "structure_after_r2SCAN": {"cell_angstrom": [10.5, 10.5, 29.0], "elements": "O O O O Si O O Si Si Si O O Si O O O O Si Si O O O O O Si Si O Si O O O O O Si Si Si O Si Si Si Si O O O O O O Si O O O O O O O O O O Si Si Si O O Si O O Si O O O Si O O O Hf O O Hf O O O Hf O O Hf O Hf Hf O O O O Hf Hf Hf O O O Hf Hf O O O O O O O Hf Hf Hf Hf O O Hf Hf O O O O Hf O O Hf Hf O Hf O Hf O O O Hf O O O O O O Hf O O O O O O Zr Zr Ca O O Ca O Zr O O O O O Zr Ca O Ca O O", "tags": "01001011111001110110111010011010100000000111001001101010000100000110111021211212122221222112111221122222221111111222111112112112121212122222121111111111111111111111", "positions_angstrom": [[6.782, 2.084, 7.538], [9.394, 9.062, 10.583], [2.41, 1.189, 8.335], [6.141, 0.869, 5.298], [3.43, 9.116, 15.789], [6.708, 7.78, 6.567], [5.42, 7.345, 12.302], [8.124, 4.779, 11.794], [10.159, 5.138, 9.826], [6.604, 8.51, 11.928], [2.567, 3.067, 12.184], [4.824, 8.987, 5.419], [7.979, 6.825, 6.985], [8.139, 5.984, 15.616], [4.686, 6.149, 9.941], [0.956, 4.541, 10.627], [10.348, 5.186, 8.22], [2.48, 0.328, 9.723], [8.715, 7.845, 9.869], [9.706, 1.882, 7.941], [1.412, 0.832, 10.781], [7.571, 8.464, 13.2], [9.783, 6.642, 10.314], [5.014, 4.557, 7.735], [5.266, 0.78, 11.103], [10.426, 5.354, 6.605], [1.465, 5.712, 6.153], [1.086, 3.722, 12.043], [2.198, 9.29, 9.32], [2.702, 5.34, 8.43], [8.921, 4.268, 10.476], [10.083, 3.88, 6.048], [8.823, 5.999, 12.636], [9.359, 0.531, 8.775], [7.016, 2.098, 5.925], [4.957, 0.007, 6.026], [5.346, 5.989, 5.477], [6.513, 0.741, 8.395], [1.21, 9.049, 8.058], [5.143, 7.518, 6.086], [9.977, 2.309, 6.394], [7.183, 7.859, 10.543], [10.366, 10.469, 12.764], [0.79, 4.697, 13.291], [9.336, 6.486, 6.109], [7.905, 10.429, 8.414], [5.027, 2.134, 12.006], [2.366, 6.455, 7.304], [0.948, 1.643, 6.059], [5.914, 9.988, 11.836], [6.197, 1.22, 9.882], [7.331, 5.355, 7.174], [2.809, 0.135, 16.01], [8.602, 1.874, 5.585], [4.039, 3.598, 10.021], [1.222, 7.476, 7.849], [6.362, 3.542, 5.525], [3.753, 7.246, 6.95], [2.174, 0.802, 6.739], [5.29, 5.963, 11.431], [5.979, 4.816, 6.455], [10.334, 9.829, 8.334], [5.356, 10.391, 7.624], [4.13, 4.898, 9.052], [1.809, 9.721, 6.711], [0.051, 2.487, 12.191], [4.039, 3.406, 11.648], [3.577, 0.885, 5.919], [9.399, 1.081, 10.31], [4.377, 4.891, 12.246], [10.479, 0.99, 11.516], [8.545, 7.534, 8.304], [8.314, 5.346, 21.692], [8.044, 0.887, 17.784], [3.062, 6.465, 21.989], [5.328, 3.626, 14.456], [3.173, 5.421, 15.666], [10.064, 1.213, 21.99], [8.954, 3.804, 18.242], [8.312, 7.872, 21.5], [6.516, 3.808, 19.216], [4.812, 3.881, 23.089], [4.804, 2.625, 21.506], [6.563, 7.838, 23.452], [3.062, 1.216, 21.99], [6.682, 5.187, 11.265], [6.564, 6.464, 21.984], [4.812, 9.13, 23.086], [3.065, 5.031, 23.518], [9.171, 3.25, 15.304], [0.453, 5.086, 16.072], [1.309, 7.871, 21.502], [7.976, 7.967, 19.443], [1.355, 8.201, 19.193], [4.677, 3.002, 19.459], [6.566, 5.029, 23.512], [1.31, 2.622, 21.507], [6.68, 6.456, 19.789], [4.807, 10.157, 19.54], [6.564, 1.214, 21.988], [10.063, 2.586, 23.46], [3.06, 7.838, 23.458], [6.562, 10.278, 23.515], [3.064, 10.28, 23.516], [4.812, 0.099, 21.696], [8.312, 2.622, 21.504], [6.304, 1.292, 19.919], [1.791, 6.802, 15.763], [7.292, 5.145, 17.82], [1.446, 4.844, 19.645], [9.313, 7.633, 16.348], [3.97, 2.908, 17.499], [3.318, 8.938, 19.561], [1.312, 9.127, 23.087], [8.313, 9.126, 23.085], [10.064, 10.276, 23.517], [10.438, 7.158, 14.699], [1.445, 10.23, 18.489], [10.438, 6.294, 19.925], [10.002, 0.126, 17.969], [8.553, 6.734, 18.032], [8.313, 0.097, 21.698], [8.047, 2.265, 19.284], [4.671, 4.265, 16.148], [10.062, 7.835, 23.455], [10.387, 3.43, 16.898], [3.418, 1.31, 19.732], [8.314, 3.88, 23.085], [4.744, 0.336, 17.692], [10.062, 5.029, 23.514], [6.868, 0.955, 15.102], [1.313, 3.878, 23.091], [6.736, 3.613, 16.569], [6.562, 2.589, 23.456], [5.551, 5.862, 17.097], [1.313, 0.095, 21.697], [1.315, 5.344, 21.698], [3.062, 2.589, 23.462], [10.065, 6.463, 21.985], [4.804, 7.874, 21.502], [9.788, 1.369, 19.742], [4.812, 5.348, 21.697], [9.959, 9.584, 16.271], [0.702, 7.4, 17.403], [7.511, 8.611, 16.34], [6.458, 10.268, 16.567], [2.557, 1.263, 17.686], [0.825, 0.032, 14.736], [5.014, 9.162, 15.457], [1.381, 3.397, 18.295], [4.585, 7.112, 18.73], [3.871, 0.331, 10.492], [9.592, 5.086, 14.295], [3.191, 7.999, 16.973], [8.046, 3.736, 13.059], [2.385, 8.494, 14.678], [3.319, 4.238, 19.984], [2.547, 6.523, 19.543], [7.149, 2.849, 14.713], [6.375, 7.357, 14.741], [6.379, 9.039, 18.92], [9.79, 8.223, 12.54], [9.759, 8.971, 19.144], [0.626, 1.515, 16.727]]}, "run_times": ["melt and quench of 2 cells with the learned potential PET-MAD, 64 runs (164 atoms): 1,963 to 5,732 s each on 4 vCPUs (AMD EPYC, Intel Xeon).", "r²SCAN relaxation, 127 runs (164 atoms): 104 to 916 s each on 16 vCPUs (AMD EPYC, Intel Xeon).", "HSE06 single point, 4 runs (164 atoms): 477 to 692 s each on 16 vCPUs (AMD EPYC, Intel Xeon)."]}